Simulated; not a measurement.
{"title": "The residual resistivity of Al3Nb (D022) with O between the sites, 6.2 for each 100 of all its sites", "composition, at.%": {"Al": 70.6, "Nb": 23.5, "O": 5.9}, "the perfect crystal": "Al3Nb (D022), I4/mmm (139)", "series": ["The residual resistivity of Al3Nb (D022) with O between the sites", "The residual resistivity of Al3Nb (D022) with defects, about 6 for each 100 of all the crystal's sites", "The residual resistivity of conductors with O between the sites, about 6 for each 100 of all the crystal's sites"], "method": "The Kubo–Greenwood formula, summed by our own script on the levels and velocities of plane-wave PAW DFT in VASP 6.6.1, in r²SCAN, PBEsol and LDA, all on structures that PBEsol relaxed at 520 eV on 2×2×2 k-points. Each method has one self-consistent run on each cell, on 8 other inequivalent k-points, at 400 eV, with a Gaussian smearing of 0.1 eV and the PBE PAW datasets O, Al and Nb_pv. The runs have no spin, and no moments were tried. A periodic cell conducts perfectly by itself, so each one's conductivity, as a mean over directions, was summed with an added scattering rate η of 0.1 to 0.5 eV (a Lorentzian's half width), and fitted to 1/(ρ + aη) + cη. The result is the cells' mean ρ, and the extrapolation is our own. The atoms are at rest, so it leaves out phonons, as well as grain boundaries, surfaces, spin–orbit coupling and localisation beyond the cell.", "structures found by": "Three supercells of different shapes each had 144 Al and 48 Nb sites. In each, 12 O atoms were put at random, but at least 2.45 Å apart, on images of one place. That place is the lowest that the learned potential PET-MAD found for a lone one, by relaxing it from 7 holes and points between neighbours. Each cell was shaken and relaxed on PET-MAD, and PBEsol then relaxed its atoms and its cell. The disorder is frozen in, and wasn't annealed. We didn't calculate whether the crystal would hold so much, or would hold it in this form, so a real film may instead have other defects, clusters or a second phase.", "our tests": "We compared about 680 of our results with about 3 defects for each 100 sites, in PBEsol, with the dilute limit by another method and program, which they needn't match exactly. In hosts with ample carriers, about 530 defects with no spin gave a median of 0.99 times that limit, with four fifths between 0.78 and 1.22 times, and all between 0.3 and 2.5. Another 70 weak scatterers, whose limit is under 5 µΩ·cm, gave 0.8 to 2.3 times, and 34 that were run with spin 0.2 to 1.9. In semimetals and other hosts with few carriers, 46 gave 0.1 to 3.3 times. That leaves out the cases that we call unresolved and ten whose guests lay in another place, and no larger amount was compared. The functionals share these errors, so their spread is no bound on them.", "lab check": "This method narrowly passed its lab check on crystals. r²SCAN (or PBEsol, for three with moments) was off by a factor of 1.32 on average, where our limit for passing is 1.35, against the measured residual resistivities of 21 crystals with 2 to 26% of vacancies or solutes. It gave 0.6 to 1.3 times the measured value, but 3.5 times for one nitride whose perfect crystal is unstable. It put in the right order all ten pairs that differ only in amount, and whose measured values differ by over 20%. None had interstitials or exchanged atoms, and none was of NiAl, TiN, Ru, Mo, Rh or Ir.", "doubts": ["Some of these results are doubtful; see the notes after them."], "the methods' range, as % of their mean": 25, "each element's rough share of the states at the Fermi level within the atoms' spheres, in r²SCAN, %": {"Al": 8, "Nb": 89, "O": 3}, "the first cell": {"vectors, Å": [[-7.652, 7.684, -8.762], [3.832, 11.547, 8.775], [11.481, 3.845, -8.763]], "atoms, Å": [["O", 0.04, 11.27, -1.97], ["O", 3.76, 15.6, -6.75], ["O", 9.64, 9.7, -6.34], ["O", 1.94, 5.78, -6.35], ["O", 1.79, 13.44, -11.18], ["O", 5.77, 16.97, -6.34], ["O", 1.91, 9.64, -2.42], ["O", -0.09, 3.96, -2.01], ["O", 3.84, 11.58, 6.74], ["O", -3.83, 15.25, -1.94], ["O", 7.63, 7.42, -1.89], ["O", 5.65, 9.61, -6.33], ["Al", 3.82, 11.55, -13.17], ["Al", -5.73, 7.71, -6.56], ["Al", 3.84, 13.44, -15.33], ["Al", -1.93, 9.6, -8.77], ["Al", -0.02, 9.64, -10.98], ["Al", 5.69, 3.81, -2.19], ["Al", -3.83, 7.69, -4.42], ["Al", -1.93, 7.7, -6.6], ["Al", -3.82, 9.61, -6.58], ["Al", 9.58, 9.63, -8.85], ["Al", 0.03, 5.89, -2.27], ["Al", -1.96, 7.68, -2.21], ["Al", 0.01, 7.69, -4.48], ["Al", 1.92, 7.74, -6.72], ["Al", -0.01, 9.58, -6.64], ["Al", 1.9, 9.61, -8.83], ["Al", 3.84, 9.62, -10.99], ["Al", 1.93, 11.48, -10.89], ["Al", 11.47, 7.69, -4.38], ["Al", -5.73, 11.51, -6.55], ["Al", 11.55, 9.58, -6.62], ["Al", 1.95, 5.77, 0.03], ["Al", 3.91, 5.78, -2.14], ["Al", 2.01, 7.63, -2.05], ["Al", 3.85, 7.71, -4.38], ["Al", 5.74, 7.66, -6.71], ["Al", 3.76, 9.62, -6.71], ["Al", 5.74, 9.62, -8.93], ["Al", 7.65, 9.63, -11.01], ["Al", 5.74, 11.55, -11.0], ["Al", -3.83, 11.51, -4.45], ["Al", -1.92, 11.51, -6.58], ["Al", -3.83, 13.44, -6.56], ["Al", -1.91, 13.44, -8.67], ["Al", -0.09, 13.29, -10.98], ["Al", 5.74, 7.73, -2.21], ["Al", 7.63, 7.7, -4.5], ["Al", 9.6, 7.63, -6.67], ["Al", 7.67, 9.62, -6.69], ["Al", 1.92, 13.43, -8.62], ["Al", 3.85, 13.47, -10.91], ["Al", 9.55, 7.72, -2.16], ["Al", -1.91, 9.61, 0.0], ["Al", -0.01, 9.43, -2.23], ["Al", -1.9, 11.52, -2.26], ["Al", 0.01, 11.51, -4.49], ["Al", 1.88, 11.47, -6.62], ["Al", 0.01, 13.46, -6.51], ["Al", 11.47, 11.54, -4.36], ["Al", 1.91, 7.69, 2.23], ["Al", 0.0, 9.63, 2.25], ["Al", 1.94, 9.6, 0.19], ["Al", 3.9, 9.63, -2.02], ["Al", 1.93, 11.57, -2.13], ["Al", 3.82, 11.51, -4.33], ["Al", 5.78, 11.57, -6.66], ["Al", 3.79, 13.28, -6.47], ["Al", 5.76, 13.47, -8.84], ["Al", 7.66, 13.48, -10.98], ["Al", 5.73, 15.38, -10.99], ["Al", 5.76, 17.29, -8.79], ["Al", -3.82, 13.35, -2.28], ["Al", 13.35, 11.53, -2.24], ["Al", 3.84, 7.68, 4.3], ["Al", -1.86, 15.4, -6.5], ["Al", 3.85, 9.62, 2.23], ["Al", 5.79, 9.63, 0.09], ["Al", 7.65, 9.73, -2.15], ["Al", 5.72, 11.57, -2.13], ["Al", 7.64, 11.56, -4.34], ["Al", 9.58, 11.61, -6.62], ["Al", 7.69, 13.46, -6.54], ["Al", 0.01, 15.4, -4.37], ["Al", 1.89, 15.39, -6.41], ["Al", 0.05, 17.33, -6.52], ["Al", 9.58, 9.64, -0.01], ["Al", 3.83, 17.27, -10.93], ["Al", 9.6, 11.54, -2.14], ["Al", -1.9, 13.45, 0.05], ["Al", -0.01, 13.54, -2.22], ["Al", -1.88, 15.41, -2.22], ["Al", 11.47, 15.39, -4.41], ["Al", 1.9, 11.57, 2.24], ["Al", -0.03, 13.47, 2.22], ["Al", 1.89, 13.46, 0.04], ["Al", 3.83, 13.47, -2.14], ["Al", 1.92, 15.4, -2.14], ["Al", 3.82, 15.37, -4.24], ["Al", 5.69, 15.16, -6.62], ["Al", 3.88, 17.44, -6.49], ["Al", 13.41, 13.49, 0.0], ["Al", 3.83, 9.62, 6.49], ["Al", 13.34, 15.41, -2.25], ["Al", 3.83, 11.57, 4.27], ["Al", 5.77, 11.57, 2.21], ["Al", 3.82, 13.49, 2.19], ["Al", 5.75, 13.46, -0.01], ["Al", 7.67, 13.45, -2.15], ["Al", 5.75, 15.39, -2.15], ["Al", 7.66, 15.36, -4.32], ["Al", 9.55, 15.38, -6.53], ["Al", 7.65, 17.33, -6.57], ["Al", -1.9, 17.32, 0.03], ["Al", 0.01, 17.31, -2.18], ["Al", 5.81, 11.56, 6.52], ["Al", 7.66, 11.57, 4.36], ["Al", 9.57, 11.57, 2.22], ["Al", 7.68, 13.49, 2.2], ["Al", 9.6, 13.46, 0.01], ["Al", 11.5, 13.47, -2.16], ["Al", 9.58, 15.38, -2.19], ["Al", 3.84, 19.26, -4.33], ["Al", 5.79, 19.42, -6.56], ["Al", 11.47, 13.5, 2.21], ["Al", -0.02, 15.4, 4.32], ["Al", 1.89, 15.39, 2.19], ["Al", -3.83, 5.77, -6.59], ["Al", 1.89, 17.31, -0.03], ["Al", 3.82, 17.33, -2.16], ["Al", 1.9, 19.25, -2.18], ["Al", 9.57, 5.77, -8.79], ["Al", 0.01, 1.98, -2.31], ["Al", -2.0, 3.85, -2.3], ["Al", 0.0, 3.88, -4.47], ["Al", 5.76, 15.36, 2.11], ["Al", -0.05, 5.78, -6.69], ["Al", 5.74, 17.32, -0.12], ["Al", 7.66, 17.32, -2.18], ["Al", 1.91, 7.73, -10.95], ["Al", 7.65, 19.25, -4.37], ["Al", 9.56, 19.25, -6.52], ["Al", 7.7, 21.21, -6.52], ["Al", -5.73, 9.62, -8.75], ["Al", 3.81, 1.93, -2.19], ["Al", 1.98, 3.91, -2.2], ["Al", 3.85, 3.87, -4.4], ["Al", 5.74, 3.86, -6.61], ["Al", 3.88, 5.78, -6.68], ["Al", 5.76, 5.76, -8.86], ["Al", 11.47, 17.31, -2.21], ["Al", 5.75, 7.68, -11.0], ["Al", 7.63, 3.86, -4.48], ["Al", 9.58, 3.87, -6.61], ["Al", 7.66, 5.77, -6.64], ["Nb", 3.85, 11.53, -17.39], ["Nb", 5.74, 1.94, -4.39], ["Nb", -3.85, 7.69, -8.79], ["Nb", -1.92, 5.79, -4.44], ["Nb", -0.03, 7.69, -8.79], ["Nb", 1.9, 9.66, -13.11], ["Nb", 0.04, 3.83, 0.15], ["Nb", 1.97, 5.83, -4.16], ["Nb", 3.85, 7.69, -8.81], ["Nb", 5.76, 9.62, -13.13], ["Nb", -3.81, 11.52, -8.76], ["Nb", 5.73, 5.79, -4.44], ["Nb", 7.68, 7.71, -8.82], ["Nb", 9.54, 5.8, -4.6], ["Nb", -1.91, 9.59, -4.41], ["Nb", -0.03, 11.54, -8.78], ["Nb", 0.02, 7.7, 0.0], ["Nb", 1.94, 9.57, -4.64], ["Nb", 3.83, 11.54, -8.79], ["Nb", 5.75, 13.45, -13.14], ["Nb", 13.38, 9.62, -4.4], ["Nb", 3.89, 7.69, 0.07], ["Nb", 5.73, 9.64, -4.14], ["Nb", 7.66, 11.55, -8.77], ["Nb", 0.06, 15.38, -8.5], ["Nb", 9.51, 9.62, -4.16], ["Nb", -1.9, 13.43, -4.35], ["Nb", 0.01, 11.54, 0.21], ["Nb", 1.91, 13.42, -4.31], ["Nb", 3.84, 15.34, -8.93], ["Nb", 1.92, 9.61, 4.42], ["Nb", 3.82, 11.55, 0.05], ["Nb", 5.72, 13.45, -4.4], ["Nb", 7.7, 15.38, -8.81], ["Nb", -1.91, 17.32, -4.33], ["Nb", 7.67, 11.57, 0.06], ["Nb", 9.57, 13.44, -4.36], ["Nb", 3.88, 19.23, -8.71], ["Nb", -0.02, 15.39, -0.01], ["Nb", 1.92, 17.34, -4.32], ["Nb", 1.9, 13.49, 4.39], ["Nb", 3.82, 15.38, 0.03], ["Nb", 5.73, 17.33, -4.18], ["Nb", 7.67, 19.26, -8.53], ["Nb", 5.75, 13.52, 4.38], ["Nb", 7.67, 15.38, 0.01], ["Nb", 9.54, 17.3, -4.36], ["Nb", 11.5, 15.38, -0.04]]}, "notes_on_the_results": {"doubts": ["In PBEsol and LDA the cells differ so much that the value is over 15% unsure.", "In r²SCAN, PBEsol and LDA a higher range of η moves the value by over 20%.", "In r²SCAN, PBEsol and LDA the cells have so few levels near the Fermi level that the extrapolation is doubtful.", "Above about 300 µΩ·cm, localisation and the functionals' too small gaps matter, so the true value may be far higher.", "The perfect crystal should give zero, but gives 58 µΩ·cm in PBEsol and 57 µΩ·cm in LDA, as the fit can take low transitions between a crystal's own bands for scattering. This value may be too high by about as much.", "The perfect crystal has few or slow carriers, which so few k-points sample poorly, so with few or weak defects the value may be off severalfold."]}, "run_times": ["relaxations with the learned potential PET-MAD, and not DFT, 5 runs (57 to 204 atoms): 24 to 66 s each on 4 vCPUs (AMD EPYC, Intel Xeon).", "PBEsol relaxation, in VASP, 4 runs (192 to 204 atoms): 574 to 4,174 s each on 32 vCPUs (AMD EPYC, Intel Xeon).", "r²SCAN single point with optical matrix elements, in VASP, 6 runs (192 to 204 atoms): 1,005 to 3,128 s each on 32 vCPUs (AMD EPYC).", "PBEsol single point with optical matrix elements, in VASP, 6 runs (192 to 204 atoms): 914 to 1,491 s each on 32 vCPUs (AMD EPYC, Intel Xeon).", "LDA single point with optical matrix elements, in VASP, 6 runs (192 to 204 atoms): 883 to 1,582 s each on 32 vCPUs (AMD EPYC, Intel Xeon)."]}